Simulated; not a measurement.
{"formula": "Hf3ZrGa2", "space_group": "Fmm2", "property": "surface energy and work function", "of": {"face": "(0 0 1)", "terminations": ["2 Hf, with Hf at 1.44 Å beneath it as cut", "Zr, with 2 Ga at 0.90 Å beneath it as cut"]}, "method": {"name": "r²SCAN on a slab", "program": "dft", "known_error": "In our r²SCAN tests, work functions were 0.2 eV too low on average and up to 0.7 (37 faces of 16 crystals), and five elements' mean surface energies within 21% of measurement; compounds' are untested."}, "notes": ["The surface stress is rough: in our test on one face of a metal, it went from 0.8 to 1.9 N/m with the mesh and the thickness.", "The cut breaks 27.8 Hf–Zr (2.89 to 3.58 Å), 15.9 Hf–Ga (2.85 Å) and 7.9 Hf–Hf (3.59 Å) bonds per nm², for the two new faces together.", "The slab's two sides differ, so its energy and stress are their means, and any pair of numbers is in the order of the terminations.", "The slab is bare and stoichiometric. A learned potential (PET-OMat) chose its cut and starting positions, from which r²SCAN relaxed it, with its middle held. A reconstruction may have been missed, and no other thickness was tried.", "The values leave out spin–orbit coupling."], "values": {"mean_surface_energy_J_per_m2": 2.16, "work_function_eV": [3.53, 3.27], "mean_tensile_surface_stress_averaged_over_directions_N_per_m": 1.5, "outer_atoms_move_out_from_slab_middle_A": [{"Hf": -0.12}, {"Zr": -0.29}]}, "structure": {"cell": {"a": 5.315, "b": 9.48, "c": 9.417}, "sites": [["Hf", "4a", 0, 0, 0], ["Hf", "8c", 0, 0.155, 0.3474], ["Zr", "4a", 0, 0, 0.693], ["Ga", "8b", 0.25, 0.25, 0.0971]], "relaxed_in": "r²SCAN", "starting_structure": "a calculated one from the Open Quantum Materials Database", "slab": {"atoms": 18, "thickness_A": 14.1, "surface_cell": {"a": 5.31, "b": 5.43, "gamma": 119.3}}}, "ground_state": {"method": "r²SCAN", "program": "dft", "energy_above_hull_meV_per_atom": 4, "magnetic_order": "none"}, "notes_on_the_results": {"notes": ["Another cut of this face gives 2.18 J/m², as the mean of its two sides."]}, "run_times": {"this_property": ["The learned potential PET-OMat, first guess at the structure, which DFT may not use (6 atoms): 8 s on 4 vCPUs (Intel Xeon).", "The learned potential PET-OMat, screening and relaxations of candidate slabs, 3 runs (at most 112 atoms): from 24 s (1 face) to 1.9 min (12 faces) on 16 vCPUs, summing to 2.9 min.", "r²SCAN relaxation in a fixed cell, 5 runs (49 k-points, cell with vacuum): from 36 s (18 atoms, 5 steps) to 2.7 min (24 atoms, 6 steps) on 16 vCPUs (Intel Xeon), summing to 7.1 min.", "r²SCAN single point, 7 runs: from 25 s (6 atoms, 1,694 k-points) to 2.3 min (24 atoms, 100 k-points, cell with vacuum) on 16 vCPUs (Intel Xeon), summing to 7.9 min.", "r²SCAN single point (6 atoms, 1,600 k-points): 4.1 min on 4 vCPUs (Intel Xeon).", "Together these used 5.1 vCPU-hours.", "These runs were for 5 cuts of its faces together."]}}